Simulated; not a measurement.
{"formula": "GaAl4Sb5", "space_group": "Imm2", "property": "point defect", "of": {"defect": "interstitial Sb"}, "method": {"name": "HSE06 supercell at one k-point, with the atoms held where r²SCAN+rVV10 left them after a search in PBEsol, and corrected for its size", "program": "VASP 6.6.1, with our DFT code for the band gap and the permittivities, and pydefect 0.10.1 for the correction", "known_error": "This sort of defect wasn't checked systematically, but donors' levels deeper than 0.1 eV were 0.3 eV from measured ones on average, and anion vacancies' 0.5 eV."}, "notes": ["Charges from +1 to −3 were calculated, in a supercell of 50 atoms whose images lie 10.7 Å apart. There, at one mean-value k-point, away from Γ, VASP relaxed 18 defect structures with PBEsol, and then, with r²SCAN+rVV10, the best at each charge that the defect held. A relaxation stops, often at its first step in the second functional, once it is predicted to gain under 4 meV more in the first or 8 meV in the second, and that gain is counted. One that runs out of steps may have up to 50 meV left. The size correction (after Kumagai and Oba) uses a static permittivity of 12.2 to 12.3 by axis.", "Each charge's spin was chosen in PBEsol, at a k-point that splits degenerate levels, so a higher one may be the true one. Only its likeliest places were calculated, so a lower one may have been missed. Only the nearest neighbours are listed, so longer bonds may be left out.", "The remaining notes are on the crystal's structure and ground state.", "The gap in r²SCAN+rVV10 is typically 20 to 30% too narrow, by our tests.", "With spin–orbit coupling a gap in r²SCAN+rVV10 is usually too narrow, so it needn't be nearer the real one than the gap without."], "caution": "Some of these results are doubtful; see the notes after them.", "structure": {"cell": {"a": 4.35, "b": 21.729, "c": 6.142}, "sites": [["Ga", "2a", 0, 0, 0], ["Al", "4d", 0, 0.1996, 0.0005], ["Al", "4d", 0, 0.4004, 0.0001], ["Sb", "2b", 0, 0.5, 0.7476], ["Sb", "4d", 0, 0.0994, 0.7503], ["Sb", "4d", 0, 0.2999, 0.7506]], "relaxed_in": "r²SCAN+rVV10", "starting_structure": "a calculated one from the Materials Project"}, "values": {"host_band_gap_eV": 1.6, "stable_charges": [1, 0, -1], "transition_levels": [{"charges": "+1/0", "above_valence_band_eV": 0.79, "below_conduction_band_eV": 0.81}, {"charges": "0/-1", "above_valence_band_eV": 0.83, "below_conduction_band_eV": 0.77}]}, "ground_state": {"method": "r²SCAN+rVV10", "program": "our DFT code", "energy_above_hull_meV_per_atom": 1, "magnetic_order": "none"}, "notes_on_the_results": {"notes": ["VASP then ran HSE06 on four of the defect's structures and on the perfect cell, with the atoms held. Those are the states that were stable in r²SCAN or might become so, and the hybrid hasn't tested any other charge. The valence-band top is the perfect cell's highest level, moved by r²SCAN's step from its k-point to the true top, and the gap of 1.6 eV is HSE06's by our DFT code. These values leave out spin–orbit coupling, which narrows the ground state's gap by 0.22 eV.", "As the Fermi level rises through the gap, the defect's charge goes from +1 to 0, then −1. (+1/0) lies 0.79 eV above the valence-band top and 0.81 eV below the conduction-band bottom. (0/−1) lies 0.83 eV above the valence-band top and 0.77 eV below the conduction-band bottom.", "Counting from the valence-band top, the study from r²SCAN+rVV10's energies, in the same gap, has (+1/0) at 0.62 eV; (0/−1) at 0.80 eV.", "At a charge of −1, it has 1 Ga at 2.53 Å, 2 Al at 2.76 Å and 1 Sb at 2.85 Å, and one Sb atom has moved 1.5 Å away from it. At a charge of 0, with one unpaired electron and 61% of the atoms' spin on two Sb, it has 1 Ga at 2.57 Å, 1 Sb at 2.79 Å and 2 Al at 2.83 Å, and one Sb atom has moved 1.5 Å away from it. At a charge of +1, it has 1 Ga at 2.51 Å and 2 Sb at 2.80 Å, and one Ga atom has moved 1.1 Å away from it.", "The charge 0 is stable by only 0.02 eV, which is within this method's error, so it may not be stable at all."]}, "run_times": {"this_property": ["Our DFT code, r²SCAN single point, 2 runs (10 atoms): 7 s (36 k-points) and 18 s (200 k-points) on 4 vCPUs (Intel Xeon).", "Our DFT code, r²SCAN single point with band energies, 4 runs (10 atoms): from 9 s (36 k-points, bands at 10 k-points) to 20 s (36 k-points, bands at 62 k-points) on 4 vCPUs, summing to 60 s.", "Our DFT code, HSE06 single point with band energies (10 atoms, 64 k-points, bands at 3 k-points): 2.0 min on 16 vCPUs (AMD EPYC).", "Our DFT code, r²SCAN DFPT Γ-point phonons, permittivity and Born charges with their ground state (10 atoms, 64 k-points, 432-point k-mesh for the density and further k-points of its own for the field's response): 2.0 min on 16 vCPUs (AMD EPYC).", "pydefect, finite-size charge corrections, 26 runs: 2 to 3 s each on 4 vCPUs, summing to 58 s.", "Its runs, timed or not, include those on the perfect crystal, and the semilocal search for the defect's structures."]}}